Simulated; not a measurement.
{"formula": "Na3GdI2Br4", "space_group": "C2", "property": "band gap", "method": {"name": "HSE06, without phonons or spin–orbit coupling, but for the values that name the coupling", "program": "dft", "known_error": "In our tests on ten ionic halides to which it gave 4 to 6 eV, HSE06 was 1.1 to 2.6 eV narrower than the measured band gap."}, "notes": ["The least direct gap is taken within one spin.", "That is with the moments along c, and is only an estimate, since a magnet's band edges may be other states in the two methods.", "Coordinates of k are in the reciprocal axes of the conventional cell.", "The remaining notes are on the crystal's structure and ground state.", "r²SCAN+rVV10 can choose the wrong magnetic order, or give one to a crystal that really has none."], "caution": "The crystal's structure or ground state is in some doubt; see the notes after the results.", "structure": {"cell": {"a": 7.532, "b": 12.646, "c": 7.506, "beta": 112.36}, "sites": [["Na", "2a", 0, 0, 0], ["Na", "2a", 0, 0.322, 0], ["Na", "2b", 0, 0.4932, 0.5], ["Gd", "2a", 0, 0.6726, 0], ["I", "4c", 0.258, 0.5021, 0.2624], ["Br", "4c", 0.226, 0.6613, 0.7719], ["Br", "4c", 0.2501, 0.8296, 0.2284]], "relaxed_in": "r²SCAN+rVV10", "starting_structure": "a calculated one, made by putting other elements into a structure from the Materials Project or the Crystallography Open Database and relaxing it with the learned potential PET-OMat"}, "values": {"band_gap_eV": 4.27, "gap_type": "indirect, but nearly direct", "valence_top_at": "Γ", "conduction_bottom_at": "zone-boundary point k = (0, 1, 0)", "least_direct_gap_eV": 4.3, "least_direct_gap_at": "zone-boundary point k = (0, 1, 0)", "band_gap_with_spin_orbit_eV": 3.95}, "ground_state": {"method": "r²SCAN+rVV10", "program": "dft", "energy_above_hull_meV_per_atom": 20, "band_gap_eV": 2.73, "band_gap_with_spin_orbit_eV": 2.41, "magnetic_order": "ferromagnetic", "kind_of_order_is_decided_in_this_method": false}, "notes_on_the_results": {"notes": ["Both edges belong to the majority spin.", "The gap with spin–orbit coupling is HSE06's, less the 0.32 eV that the coupling takes from the gap in r²SCAN+rVV10 on this structure.", "The remaining notes are on the crystal's structure and ground state.", "The magnetic order is undecided, since the lowest states are too close to rank with confidence. The spins lie 7.4 Å or more apart and hardly couple, so they would be paramagnetic at all but the lowest temperatures."]}, "run_times": {"this_property": ["HSE06 single point with band energies (10 atoms, 3×3×3 k-mesh, bands at 7 k-points, spin-polarised): 62 s on 16 vCPUs (Intel Xeon)."]}}